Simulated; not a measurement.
{"formula": "MoB", "space_group": "I4_1/amd", "property": "core-level shift in X-ray photoemission", "of": {"line": "B 1s", "reference": "ZrB₂, in space group 191"}, "method": {"name": "r²SCAN without spin–orbit coupling, with a core electron lifted to the Fermi level on one atom in a supercell of 72 atoms, and the valence electrons relaxed (ΔSCF). Our own script subtracts the reference crystal's result", "program": "VASP 6.6.1", "known_error": "In our tests on 43 lines of metals it missed the measured shifts by 0.3 eV on average, and Pd's and Pt's in intermetallics were about 0.6 too high."}, "notes": ["A positive shift is a higher binding energy than the reference's. The initial-state part is from the level's depth in the ground state, and the screening part is positive where the hole is screened less well than in the reference. Satellites, vibrations and surfaces are left out.", "The level's depth is from the crystal's own cell, and the screening part from two runs of the supercell with the same settings, with the hole and without. There the hole's atom is a species of its own, and the others may have softer PAW files.", "The reference was calculated at its measured structure."], "structure": {"origin_choice": 2, "cell": {"a": 3.115, "c": 16.963}, "sites": [["Mo", "8e", 0, 0.25, 0.0718], ["B", "8e", 0, 0.25, 0.2196]], "relaxed_in": "r²SCAN", "starting_structure": "a measured one from the Crystallography Open Database"}, "values": {"binding_energy_from_the_fermi_level_eV": 188.54, "binding_energy_shift_eV": 0.64, "initial_state_part_eV": 0.78, "screening_part_eV": -0.14, "counted_from": "the Fermi level", "reference_counted_from": "the Fermi level"}, "ground_state": {"method": "r²SCAN", "program": "our DFT code", "energy_above_hull_meV_per_atom": 0, "magnetic_order": "none"}, "run_times": {"this_property": ["VASP, r²SCAN ground state with its core levels, 2 runs: 29 s (3 atoms, 8,379 k-points) and 51 s (8 atoms, 1,024 k-points) on 16 vCPUs (AMD EPYC).", "VASP, r²SCAN ΔSCF core-level binding energy from a ground state and a core-hole run, 2 runs: 12 min (81 atoms, 48 k-points) and 15 min (72 atoms, 32 k-points) on 16 vCPUs (AMD EPYC).", "Together these used 7.8 vCPU-hours.", "Its runs, timed or not, include those on its reference."]}}